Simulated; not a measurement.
{"formula": "CuHg2AlS4", "space_group": "I-4", "property": "point defect", "of": {"defect": "S vacancy"}, "method": {"name": "r²SCAN supercell at one k-point, searched from several starting structures in PBEsol, corrected for its size, and set against HSE06's band edges", "program": "VASP 6.6.1, with our DFT code for the band edges and the permittivity, and pydefect 0.10.1 for the correction", "known_error": "Seven anion vacancies' levels were 0.6 eV from measured ones on average; formation energies were 0.5 eV off for Schottky and Frenkel pairs, nearly all in halides, and a like calculation of neutral oxygen vacancies was 0.8 eV off."}, "notes": ["Charges from +2 to −2 were calculated, in a supercell of 48 atoms whose images lie 10.5 Å apart. There, at one mean-value k-point, away from Γ, VASP relaxed 16 defect structures with PBEsol, and then, with r²SCAN, the best at each charge that the defect held. A relaxation stops, often at its first step in the second functional, once it is predicted to gain under 4 meV more in the first or 8 meV in the second, and that gain is counted. One that runs out of steps may have up to 50 meV left. The size correction (after Kumagai and Oba) uses a static permittivity of 14.1 to 19.0 by axis, from our DFT code's perturbation theory with r²SCAN. That functional gives this crystal a direct gap of only 0.50 eV, so the permittivity is a rough one, from a coarse k-mesh that avoids the points of high symmetry.", "The remaining notes are on the crystal's structure and ground state.", "r²SCAN puts Cu's and Ag's filled d levels too high, so such a compound's gap is typically 0.6 to 1.1 eV too narrow, and can close."], "caution": "Some of these results are doubtful; see the notes after them.", "structure": {"cell": {"a": 5.648, "c": 10.938}, "sites": [["Cu", "2a", 0, 0, 0], ["Hg", "2b", 0, 0, 0.5], ["Hg", "2c", 0, 0.5, 0.25], ["Al", "2d", 0, 0.5, 0.75], ["S", "8g", 0.2057, 0.2531, 0.8745]], "relaxed_in": "r²SCAN", "starting_structure": "a calculated one from the Alexandria database"}, "values": {"host_band_gap_eV": 1.33, "stable_charges": [2, 0], "further_charges_may_be_stable": true, "transition_levels": [{"charges": "+2/0", "above_valence_band_eV": 0.46, "below_conduction_band_eV": 0.87}], "formation_energy_with_fermi_level_at_valence_band_top_eV": {"+2": 0.62, "0": 1.55, "-1": 3.01, "-2": 4.39}, "formation_energy_with_fermi_level_in_mid_gap_eV": 1.55, "growth_for_these_energies": {"favours_the_defect": "most", "chemical_potentials_from_elements_at_0_K_eV": {"S": -0.48}, "in_equilibrium_with": ["the phases into which the crystal would decompose, in its place", "elemental Hg", "solid HgS from the Materials Project"]}, "opposite_growth": {"chemical_potentials_from_elements_at_0_K_eV": {"S": 0.0}, "in_equilibrium_with": ["the phases into which the crystal would decompose, in its place", "elemental S"], "adds_to_formation_energy_eV": 0.48}}, "ground_state": {"method": "r²SCAN", "program": "our DFT code", "energy_above_hull_meV_per_atom": 16, "magnetic_order": "none"}, "notes_on_the_results": {"notes": ["Aligned by the mean electrostatic potential, HSE06's valence-band top lies 0.64 eV below r²SCAN's, and its conduction-band bottom 0.18 eV above r²SCAN's, whose gap is 0.51 eV with the supercell's settings. These values leave out spin–orbit coupling, which narrows the ground state's gap by 0.03 eV. Unless it is said below, a deep level stays put while those edges move, so its depth changes by that edge's shift.", "The level (+2/0) is where those two charges cross, but the charge +1 may be stable between them, since not every starting structure settled in the search for a distortion that traps its electron. The charge of 0 may not be stable at all, since the state at a charge of +1 may lie lower. No negative state was found to be stable in the gap (though the crossing (0/−1) lies only 0.12 eV inside the conduction band).", "At a charge of +2, its nearest Al (at first 2.27 Å away) moves about 0.65 Å outwards, its nearest Cu (at first 2.30 Å away) moves about 0.6 Å outwards, and its 2 nearest Hg (at first 2.57 Å away) move about 0.55 Å outwards. At a charge of 0, its nearest Al (at first 2.27 Å away) moves about 0.4 Å outwards, its nearest Cu (at first 2.30 Å away) moves about 0.5 Å outwards, and its 2 nearest Hg (at first 2.57 Å away) move by 0.7 to 0.9 Å inwards.", "At a charge of −2 it or the atoms near it can rearrange, but the best such structure that was found misses being stable by 0.17 eV where it comes nearest: one Hg atom nearby moves 1.5 Å towards the site, and then has 1 Cu at 2.72 Å, 1 Hg at 2.97 Å and 2 S at 2.98 to 3.02 Å, while one other Hg atom moves 1.4 Å towards the site.", "These energies put the crystal 16 meV per atom above its competing phases of other formulas, which is within the functional's error, so it is taken as level with them, which narrows the chemical potentials' range or fixes them.", "Not every starting structure settled in the search for a distortion that traps an electron at a charge of +2, so a lower state at a charge of +1 may have been missed.", "These further numbers aren't settled. At a charge of +1 the search for a trapped electron found one that is bound by 0.23 eV, but its level reached the gap's other edge, where this method can't follow it. The distortion that traps the electron costs 0.58 eV, so that its light would peak at 0.52 eV. With a calculated band mass of 0.14 free-electron masses, a hydrogen-like model would bind the electron at a charge of +1 by roughly 0.031 eV.", "The level (+2/0) lies inside r²SCAN's own valence band, and would leave the gap if it moved with that edge to HSE06's. Only the nearest neighbours are listed, so longer bonds may be left out."]}, "run_times": {"this_property": ["Our DFT code, r²SCAN single point (8 atoms, 4×4×4 k-mesh): 11 s on 4 vCPUs (Intel Xeon Platinum 8259CL).", "Our DFT code, HSE06 single point with band energies (8 atoms, 5×5×5 k-mesh, bands at 1 k-point): 36 s on 16 vCPUs (AMD EPYC).", "Our DFT code, r²SCAN single point with band energies (8 atoms, 5×5×5 k-mesh, bands at 4 k-points): 7 s on 4 vCPUs (Intel Xeon).", "Our DFT code, r²SCAN DFPT permittivity and Born charges with their ground state (8 atoms, 4×4×4 k-mesh): 10 min on 4 vCPUs (Intel Xeon Platinum 8259CL).", "Our DFT code, r²SCAN DFPT Γ-point phonons with their ground state (8 atoms, 4×4×4 k-mesh): 30 min on 4 vCPUs (Intel Xeon Platinum 8259CL).", "pydefect, finite-size charge corrections, 18 runs: 2 to 5 s each on 4 vCPUs (Intel Xeon), summing to 56 s.", "Its runs, timed or not, include those on the perfect crystal, and any on an element, but not those behind its hull of competing phases."]}}